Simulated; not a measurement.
{"formula": "GaIrCl6", "space_group": "C2", "property": "refractive index and optical absorption", "method": {"name": "r²SCAN+rVV10 by independent particles, moved to HSE06's gap, without excitons, local fields, phonons or spin–orbit coupling", "program": "dft", "known_error": "In our tests on 54 crystals with direct gaps over 1.2 eV, it missed the refractive index measured below the gap by 3% on average, while Abbe numbers were about a quarter too high, and absorption near the edge was often only half the measured."}, "notes": ["Local fields would lower the index and the absorption most for light polarised perpendicular to its layers. In our tests on four layered semiconductors, that index less the one within the layers was 0.2 to 0.6 too high, so a large birefringence may be half the real one, and a small one many times too small or of the wrong sign. If p, d or f levels of Ir form a band edge, spin–orbit coupling mixes them, which can brighten a weak or forbidden transition, though not one that parity forbids, and can shrink the spread between polarisations.", "If this gap lies between the filled and the empty d levels of Ir, excitations within that shell can absorb light far below it.", "The onsets share the error of HSE06's gap. We have no test on such crystals, and in our tests on nine compounds of Pd, Pt or Ir without moments, none an oxide, fluoride or chloride, HSE06 missed the measured gap by 0.3 eV on average, either way.", "Coordinates of k are in the reciprocal axes of the conventional cell.", "The remaining notes are on the crystal's structure and ground state.", "In our tests on compounds of Rh, Ir, Pd, Pt or Au with oxygen or a halogen, the gap in r²SCAN+rVV10 was typically 30 to 50% narrower than HSE06's, which may itself be too wide."], "caution": "Some of these results are doubtful; see the notes after them.", "values": {"refractive_index_at_long_wavelengths": 2.03, "electronic_permittivity": 4.12, "refractive_index_at_589_nm": 2.09, "refractive_index_at_589_nm_by_polarisation": {"perpendicular to the ab plane": 2.0, "along a": 2.13, "along b": 2.13}, "birefringence_at_long_wavelengths": 0.11, "birefringence_at_589_nm": 0.131, "abbe_number": 24, "onset_of_direct_absorption_at_1_per_μm_eV": 3.92, "onset_above_band_gap_eV": 0.17, "onset_of_direct_absorption_at_10_per_μm_eV": 4.07, "direct_absorption_at_589_nm_per_μm": 0, "efficiency_of_an_ideal_solar_cell_0.5_μm_thick_by_direct_absorption_percent": 0.1}, "structure": {"cell": {"a": 6.027, "b": 10.428, "c": 6.04, "beta": 108.7}, "sites": [["Ga", "2a", 0, 0, 0], ["Ir", "2a", 0, 0.3333, 0], ["Cl", "4c", 0.2211, 0.1689, 0.2328], ["Cl", "4c", 0.2464, 0.4897, 0.2308], ["Cl", "4c", 0.2467, 0.3416, 0.7695]], "relaxed_in": "r²SCAN+rVV10", "starting_structure": "a guess, made by putting other elements into another crystal's structure, and relaxing or resizing it with learned potentials"}, "ground_state": {"method": "r²SCAN+rVV10", "program": "dft", "energy_above_hull_meV_per_atom": 0, "magnetic_order": "none"}, "notes_on_the_results": {"notes": ["Every transition is moved up by 1.21 eV, which makes the least direct gap 3.81 eV, as in HSE06. The band gap in HSE06 is 3.75 eV, and without phonons nothing is absorbed between the two.", "The transition across r²SCAN+rVV10's least direct gap, at the zone-boundary point k = (0.5, 0.5, 0), is weak: its Kane energy 2|p|²/m is 0.02 eV, as a mean over polarisations. The first transition at that point whose mean Kane energy is 1 eV or more lies 2.36 eV higher.", "Some polarisation reaches 1 per μm at 3.90 eV, and at 3.98 eV all of them do, a spread of 0.08 eV. The first polarisation lies along b and the last at 52° from a, 90° apart.", "Up to 11 eV, the mean ε₂, smoothed by 0.1 eV, has 7 peaks, of which the lowest in energy and the most prominent are 1.5 at 4.2 eV, 2.5 at 4.8 eV, 4.5 at 6.5 eV and 6.2 at 7.5 eV.", "Spin–orbit coupling, which is left out, narrows the least direct gap by 0.08 eV, and may move the onsets by as much."]}, "run_times": {"this_property": ["HSE06 single point with band energies (8 atoms, 63 k-points, bands at 9 k-points): 28 s on 16 vCPUs (Intel Xeon).", "r²SCAN+rVV10 single point with independent-particle optics (8 atoms, 96 k-points, 48-point k-mesh for the optics, 76 bands, k·p interpolation between the k-points): 22 s on 4 vCPUs (AMD EPYC).", "r²SCAN+rVV10 single point with independent-particle optics (8 atoms, 96 k-points, 1 k-point for the optics, 21 empty bands): 17 s on 4 vCPUs (AMD EPYC).", "Together these used 10 vCPU-minutes."]}}